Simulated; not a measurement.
{"formula": "C24H26O6S2", "space_group": "P-1", "property": "Bader charges", "method": {"name": "r²SCAN+rVV10, with Bader's analysis of the density", "program": "our DFT code", "known_error": "In our tests on over 100 crystals, our DFT code's and VASP's mean charges of an element differed by 0.01 e in the median, and by about 0.3 e at most, in perchlorates, where our DFT code's match a calculation with all the electrons."}, "notes": ["Sites are numbered by element in the order of the structure's list, and are given only where an element's atoms differ by 0.05 e or more.", "A Bader charge is not an oxidation state: in a salt it's usually smaller, and in an alloy it also counts how the atoms share the space.", "Our own script averages the atoms' charges, and gives any maximum of the density on a bond between two like atoms of a non-metal or metalloid to those atoms.", "The remaining notes are on the crystal's structure and ground state.", "In a crystal of molecules, the gap in r²SCAN+rVV10 was typically 35 to 45% narrower than by G₀W₀ in our tests."], "structure": {"cell": {"a": 6.479, "b": 8.462, "c": 10.301, "alpha": 97.56, "beta": 97.71, "gamma": 95.52}, "sites": [["C", "2i", 0.0233, 0.2506, 0.044], ["C", "2i", 0.1389, 0.528, 0.6873], ["C", "2i", 0.1845, 0.0407, 0.6701], ["C", "2i", 0.1836, 0.6646, 0.63], ["C", "2i", 0.3009, 0.4543, 0.7484], ["C", "2i", 0.3413, 0.0102, 0.5791], ["C", "2i", 0.397, 0.134, 0.5094], ["C", "2i", 0.3915, 0.7294, 0.6329], ["C", "2i", 0.3986, 0.7964, 0.0092], ["C", "2i", 0.4474, 0.349, 0.309], ["C", "2i", 0.4449, 0.8716, 0.5698], ["C", "2i", 0.4917, 0.4854, 0.2515], ["H", "2i", -0.0093, 0.798, 0.8644], ["H", "2i", -0.002, 0.6223, 0.9454], ["H", "2i", -0.0225, 0.4773, 0.6837], ["H", "2i", 0.0534, 0.845, 0.3067], ["H", "2i", 0.0577, 0.7203, 0.58], ["H", "2i", 0.1731, 0.2297, 0.012], ["H", "2i", 0.2646, 0.3487, 0.7941], ["H", "2i", 0.2858, 0.3007, 0.3079], ["H", "2i", 0.3207, 0.2421, 0.5226], ["H", "2i", 0.3651, 0.5463, 0.2086], ["H", "2i", 0.3907, 0.6659, -0.0017], ["H", "2i", 0.3925, 0.8376, 0.9128], ["H", "2i", 0.4624, 0.146, 0.9235], ["O", "2i", 0.0354, 0.121, 0.6218], ["O", "2i", 0.1731, 0.7697, 0.2004], ["O", "2i", 0.1989, 1.0026, 0.7817], ["S", "2i", 0.1776, 0.8577, 0.0809]], "relaxed_in": "r²SCAN+rVV10", "starting_structure": "a measured one, of the deuterated compound, from the Crystallography Open Database"}, "values": {"mean_charges_e": {"C": 0.08, "H": 0.12, "O": -1.27, "S": 1.28}, "charges_of_unlike_sites_e": {"C1": -0.2, "C2": -0.04, "C3": 1.67, "C4": -0.04, "C5": -0.05, "C6": -0.01, "C7": -0.01, "C8": -0.01, "C9": -0.22, "C10": -0.05, "C11": 0.01, "C12": -0.05, "H1": 0.11, "H2": 0.06, "H3": 0.06, "H4": 0.66, "H5": 0.06, "H6": 0.07, "H7": 0.04, "H8": 0.04, "H9": 0.08, "H10": 0.08, "H11": 0.06, "H12": 0.11, "H13": 0.1, "O1": -1.23, "O2": -1.34, "O3": -1.26}, "mean_basin_volumes_Å3": {"C": 10.5, "H": 6.0, "O": 16.8, "S": 16.9}}, "ground_state": {"method": "r²SCAN+rVV10", "program": "our DFT code", "energy_above_hull_meV_per_atom": 170, "magnetic_order": "none"}, "notes_on_the_results": {"notes": ["The remaining notes are on the crystal's structure and ground state.", "Its volume ends 8% smaller than in the measured structure from which it began. The calculation leaves out thermal and zero-point expansion."]}, "run_times": {"this_property": ["Our DFT code, r²SCAN+rVV10 single point with Bader charges (58 atoms, 72 k-points): 31 s on 16 vCPUs (AMD EPYC)."]}}